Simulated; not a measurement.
{"formula": "Sr2Au9Bi", "space_group": "R-3m", "property": "electric field gradients and quadrupole couplings", "method": {"name": "r²SCAN", "program": "dft", "known_error": "These runs use's own PAW data, which differ from the ground state's."}, "notes": ["Spin–orbit coupling is left out, which can move the gradients at and beside Au and Bi. In our tests it moved some heavy elements' by next to nothing, and Bi's in Bi₂Se₃ by over half."], "caution": "Some of these results are doubtful; see the notes after them.", "structure": {"cell": {"a": 5.733, "c": 27.411}, "sites": [["Sr", "6c", 0, 0, 0.365], ["Au", "3a", 0, 0, 0], ["Au", "6c", 0, 0, 0.1671], ["Au", "18h", 0.1644, 0.8356, 0.7494], ["Bi", "3b", 0, 0, 0.5]], "relaxed_in": "r²SCAN", "starting_structure": "a calculated one from the Alexandria database"}, "values": {"sites": {"Sr": {"Vzz_1e21_V_per_m2": -0.49, "asymmetry": 0.0, "isotope": "87Sr", "quadrupole_coupling_size_MHz": 3.61, "highest_NQR_line_MHz": 0.602}, "Au1": {"Vzz_1e21_V_per_m2": -31.3, "asymmetry": 0.0, "isotope": "197Au", "quadrupole_coupling_size_MHz": 414, "highest_NQR_line_MHz": 207}, "Au2": {"Vzz_1e21_V_per_m2": -13.2, "asymmetry": 0.0, "isotope": "197Au", "quadrupole_coupling_size_MHz": 174, "highest_NQR_line_MHz": 87.1}, "Au3": {"Vzz_1e21_V_per_m2": 21.2, "asymmetry": 1.0, "isotope": "197Au", "quadrupole_coupling_size_MHz": 281, "highest_NQR_line_MHz": 162}, "Bi": {"Vzz_1e21_V_per_m2": -63.8, "asymmetry": 0.0, "Vzz_axis": "along c (towards a neighbouring Sr)", "isotope": "209Bi", "quadrupole_coupling_size_MHz": 651, "highest_NQR_line_MHz": 109}}}, "ground_state": {"method": "r²SCAN", "program": "dft", "energy_above_hull_meV_per_atom": 93, "magnetic_order": "none"}, "notes_on_the_results": {"notes": ["The gradients are for atoms at rest. Vzz is the tensor's principal value of largest size. A coupling is the size of eQVzz/h, for the isotope's tabulated quadrupole moment Q (Stone, IAEA, INDC(NDS)-0833, 2021, and for Bi arXiv:2503.19488). A site's number counts its element's sites in the structure's order.", "By Löwdin's projections in the DFT code, Bi's p orbital along the axis of Vzz holds 1.29 electrons, and the two across it 1.08 each on average. These counts move charge from anions to cations, so they compare only between sites with like neighbours, and to about 0.03 electron. In our tests such counts followed large changes of a gradient, but not always those of about 10%.", "The gradient at Au1, Au2 and Au3 is less sure than the known error says. Those of linear gold(I) were 11 to 38% too small, and those of square-planar gold(III) up to 1.9 mm/s off, most of all where the measured one is near zero.", "At Sr, Au1, Au2 and Au3, a coarser mesh of k-points may change the gradient by up to a quarter, or by 0.04 × 10²¹ V/m² where it is small.", "Where the asymmetry is near 1, Vzz's sign and axis say little."]}, "run_times": {"this_property": ["r²SCAN single point with electric field gradients (12 atoms, 864 k-points): 1.9 min on 4 vCPUs (Intel Xeon).", "r²SCAN single point with electric field gradients on a coarser k-mesh as a check (12 atoms, 392 k-points): 28 s on 4 vCPUs (Intel Xeon).", "r²SCAN single point (12 atoms, 392 k-points): 55 s on 4 vCPUs (Intel Xeon).", "Together these used 13 vCPU-minutes."]}}